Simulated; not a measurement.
{"material": "amorphous SiO₂/largely crystalline HfO₂ with an oxide layer of 50% Lu and 50% Nb, at 3.6×10¹⁴ cations/cm²", "family": "thinner and thicker dipole layers between amorphous silica and largely crystalline hafnia", "design": {"dopant": "Lu", "codopant": "Nb", "share": 50, "cations": 4}, "added_cations_1e14_per_cm2": {"Lu": 1.81, "Nb": 1.81}, "method": "Learned potentials made this structure. NEP89 quenched the two films, and PET-MAD relaxed them, and then, with every mass set to 25 u, melted the middle of the stack at 5000 K, held it at 3200 K for 4.5 ps, cooled it to 1400 K in 9 ps and then to 100 K, and relaxed it. r²SCAN at 500 eV (PAW, Γ point, dipole correction) then relaxed it for up to 12 steps, towards 0.12 eV/Å. Atoms tagged 0 stayed where the potentials put them, and those tagged 2 moved as one body. The undoped stacks' and crystalline oxides' values were calculated beforehand in the DFT code, with the same PAW files. A threshold shift is the vacuum step of a blank, which is the same stack with a layer of HfO₂, less this stack's. The blank's layer has as many cations as this one. What HSE06 adds to the blank is taken from a blank with eight. No cell was tested for whether bonds still join the silica to the hafnia.", "check_against_measurements": "At this dose the method failed its check. With La, Al and Y, mean shifts from the blank were 0.165 V off, where predicting no shift gives 0.166, though the three came out in the measured order. From the stack with no layer, which wasn't the check's zero, they were 0.05 V off. The measured values were interpolated or scaled from other doses, and the other elements and quantities are unchecked at this one. No measured shift was compared for Lu. No measured shift was compared for Nb.", "limits": "There is no silicon channel, gate metal or fixed charge, and the layer was put at the interface by hand. The potentials have no explicit long-range electrostatics. PET-MAD's energies favour large dipoles more than r²SCAN's do, so it probably exaggerates differences between layers. The slab's free faces can set its gap. The melt's height is fixed by an assumed volume for each oxide, which the added thickness mostly repeats.", "note": "This is one small glass. Its step scatters from glass to glass by 0.6 to 1.2 V, depending on the layer, so only the mean of many is a prediction. A state's shares are as the DFT code divides it among the atoms, and another division would give other shares.", "zero_of_the_shifts": "The blank only adds HfO₂ to HfO₂, which should shift nothing, yet its vacuum step lies 0.21 ± 0.05 V from that of the stack with no layer, for an unknown cause. So the zero of these shifts is unsure by about that much, and those from the blank were mostly more negative than the measured ones. This layer's mean shift is negative from the blank and positive from the stack with no layer, so the calculation doesn't show which way it moves a threshold.", "threshold_shift_of_all_cells_V": {"mean": -0.045, "standard_error": 0.076, "cells": 127, "mean_from_the_stack_with_no_layer": 0.175}, "r2SCAN": {"vacuum_step_hafnia_less_silica_eV": -1.369, "slab_gap_eV": 3.908, "highest_filled_state_shares": {"O": 0.94, "Si": 0.0, "Hf": 0.06, "Nb": 0.0, "Lu": 0.0}, "lowest_empty_state_shares": {"O": 0.33, "Si": 0.01, "Hf": 0.09, "Nb": 0.57, "Lu": 0.0}, "threshold_shift_V": 0.14, "largest_force_left_eV_per_angstrom": 0.296, "dopants": {"Lu": {"effective_coordination_number": 5.2, "oxygen_bond_angstrom": 2.183, "share_of_its_oxygens_on_Si": 0.45, "share_of_its_oxygens_on_Hf": 0.64}, "Nb": {"effective_coordination_number": 4.11, "oxygen_bond_angstrom": 1.891, "share_of_its_oxygens_on_Si": 0.4, "share_of_its_oxygens_on_Hf": 0.8}}, "Si_O_Si_bridges": 42, "oxygens_on_one_Si": 12, "O_O_bonds": 0}, "structure_from_the_learned_potentials": {"cell_angstrom": [10.5, 10.5, 28.0], "elements": "O Si Si O O O Si O O O O Si O Si Si O Si Si O O O Si Si O O O O O O O O O Si O O O Si Si O O O Si O O O O Si O Si O Si O O O O Si O O Si Si O O Si Si O O Si O Si O O O Hf O O Hf O O Hf O O O Hf Hf Hf O O Hf O O Hf O O Hf O O O Hf O O O O O O Hf Hf O O O O O O O O O O O Hf Hf O O O O O O Hf Hf O O Hf O O Hf Hf Hf O O O O Hf O Hf Hf Hf O Nb Lu Nb O O O O Lu O O O", "tags": "110111100111101011111011101101111001010000000011000001100111110010010000122122112221122122111222111111122111211212221221112122122211222221111221111111111111", "positions_angstrom": [[1.562, 2.455, 9.552], [1.629, 7.972, 9.493], [0.545, 3.571, 8.927], [3.019, 0.644, 10.933], [10.489, 4.355, 10.239], [9.392, 2.834, 12.17], [4.888, 2.69, 11.746], [4.433, 6.752, 5.34], [5.133, 9.379, 5.836], [0.254, 7.702, 10.296], [4.841, 5.501, 9.587], [10.17, 4.218, 11.834], [1.19, 1.874, 12.163], [8.955, 9.348, 6.976], [5.728, 8.909, 11.661], [5.259, 4.156, 5.396], [8.896, 6.331, 13.513], [9.236, 7.775, 10.812], [8.998, 7.634, 12.443], [5.394, 1.955, 10.364], [8.958, 5.231, 12.25], [8.358, 6.497, 8.23], [2.939, 9.752, 11.758], [4.824, 1.489, 12.84], [3.374, 3.18, 11.389], [4.256, 7.725, 7.777], [8.56, 6.603, 9.876], [10.157, 6.179, 14.49], [6.817, 6.023, 8.154], [4.29, 9.162, 12.392], [8.533, 9.148, 10.386], [9.624, 0.458, 13.308], [5.924, 0.635, 9.531], [9.848, 2.943, 7.952], [9.446, 10.3, 8.19], [6.836, 9.619, 12.595], [4.066, 5.213, 5.774], [2.268, 2.067, 10.964], [5.896, 3.523, 7.806], [5.955, 1.586, 5.881], [10.474, 4.151, 5.663], [6.244, 3.152, 6.26], [1.408, 8.662, 8.013], [2.59, 8.597, 5.773], [10.284, 9.016, 6.051], [8.441, 7.936, 7.55], [5.08, 1.397, 14.416], [9.94, 0.774, 10.63], [6.064, 0.06, 6.494], [7.864, 3.404, 6.074], [1.165, 8.214, 6.48], [2.559, 4.74, 5.326], [1.379, 4.453, 7.829], [7.521, 0.909, 9.502], [6.013, 7.371, 11.442], [1.242, 4.994, 6.278], [0.971, 6.608, 6.309], [2.454, 6.59, 9.291], [10.137, 1.398, 12.12], [8.866, 0.062, 9.669], [5.592, 9.762, 10.29], [7.03, 4.208, 10.057], [9.262, 3.897, 6.738], [3.867, 6.323, 8.567], [2.455, 8.799, 10.569], [5.434, 0.229, 7.994], [4.122, 8.143, 6.179], [7.316, 5.983, 13.952], [6.134, 4.733, 8.867], [9.126, 5.378, 7.38], [7.634, 10.082, 6.337], [3.843, 5.244, 7.373], [0.541, 2.445, 17.111], [5.527, 7.697, 20.857], [5.526, 10.42, 20.664], [7.925, 10.166, 14.046], [9.026, 7.696, 20.856], [7.278, 5.211, 22.618], [0.356, 7.451, 17.162], [1.92, 0.509, 16.682], [9.029, 10.42, 20.664], [0.276, 2.77, 22.668], [9.026, 3.918, 22.245], [7.12, 2.421, 17.204], [5.718, 10.097, 18.555], [3.775, 5.211, 22.619], [9.024, 2.446, 20.856], [5.681, 4.638, 14.773], [3.776, 8.019, 22.671], [7.276, 2.769, 22.674], [8.998, 0.06, 18.53], [0.754, 8.825, 15.568], [7.096, 3.75, 15.71], [9.028, 9.167, 22.247], [0.277, 8.019, 22.67], [0.277, 10.462, 22.621], [3.408, 8.269, 15.294], [3.64, 7.095, 17.048], [8.972, 1.403, 16.99], [5.413, 5.888, 16.494], [5.732, 0.876, 17.069], [7.143, 6.39, 18.935], [5.629, 3.939, 12.599], [0.275, 5.212, 22.619], [2.027, 3.917, 22.245], [9.007, 5.327, 18.57], [3.734, 0.582, 18.76], [7.451, 3.897, 18.514], [7.276, 10.46, 22.621], [2.302, 8.317, 17.934], [2.348, 2.931, 17.648], [9.028, 5.171, 20.661], [3.994, 6.203, 18.84], [2.027, 10.42, 20.664], [5.527, 5.171, 20.662], [5.527, 2.446, 20.858], [7.544, 9.2, 18.239], [5.527, 3.918, 22.246], [7.276, 6.582, 21.145], [5.099, 3.217, 17.825], [9.019, 6.625, 17.0], [0.975, 3.425, 15.325], [2.027, 2.445, 20.856], [7.255, 1.132, 19.067], [3.776, 2.77, 22.671], [3.776, 1.331, 21.147], [3.807, 1.834, 16.986], [7.277, 8.019, 22.672], [2.026, 5.171, 20.662], [2.027, 9.167, 22.246], [0.35, 1.152, 18.946], [5.106, 8.486, 17.524], [0.276, 6.581, 21.144], [5.527, 9.167, 22.247], [0.275, 1.331, 21.146], [2.026, 7.697, 20.854], [3.776, 10.461, 22.622], [0.154, 6.512, 18.995], [10.092, 3.909, 17.817], [1.818, 10.139, 18.56], [3.323, 5.071, 14.466], [7.276, 1.331, 21.147], [3.776, 6.582, 21.144], [5.615, 4.993, 18.572], [7.914, 8.738, 15.308], [2.28, 9.64, 14.995], [6.814, 5.506, 11.615], [1.492, 5.028, 14.609], [0.942, 4.636, 12.754], [10.453, 9.216, 18.186], [3.896, 0.534, 15.146], [1.773, 6.21, 16.317], [7.111, 7.62, 16.844], [4.708, 2.822, 15.176], [6.639, 1.049, 14.679], [1.995, 9.836, 13.11]]}, "structure_after_r2SCAN": {"cell_angstrom": [10.5, 10.5, 28.0], "elements": "O Si Si O O O Si O O O O Si O Si Si O Si Si O O O Si Si O O O O O O O O O Si O O O Si Si O O O Si O O O O Si O Si O Si O O O O Si O O Si Si O O Si Si O O Si O Si O O O Hf O O Hf O O Hf O O O Hf Hf Hf O O Hf O O Hf O O Hf O O O Hf O O O O O O Hf Hf O O O O O O O O O O O Hf Hf O O O O O O Hf Hf O O Hf O O Hf Hf Hf O O O O Hf O Hf Hf Hf O Nb Lu Nb O O O O Lu O O O", "tags": "110111100111101011111011101101111001010000000011000001100111110010010000122122112221122122111222111111122111211212221221112122122211222221111221111111111111", "positions_angstrom": [[1.498, 2.443, 9.562], [1.686, 7.96, 9.457], [0.545, 3.571, 8.927], [2.969, 0.64, 10.819], [10.37, 4.404, 10.134], [9.351, 2.843, 12.093], [4.849, 2.758, 11.54], [4.433, 6.752, 5.34], [5.133, 9.379, 5.836], [0.342, 7.875, 10.348], [4.851, 5.519, 9.604], [9.994, 4.265, 11.696], [1.186, 1.87, 12.188], [8.955, 9.348, 6.976], [5.805, 9.095, 11.764], [5.259, 4.156, 5.396], [8.771, 6.368, 13.403], [9.286, 7.858, 10.769], [9.067, 7.642, 12.374], [5.332, 2.137, 10.112], [8.773, 5.218, 12.193], [8.358, 6.497, 8.23], [2.975, 9.714, 11.581], [4.946, 1.48, 12.53], [3.296, 3.186, 11.338], [4.256, 7.725, 7.777], [8.647, 6.663, 9.844], [10.014, 6.146, 14.413], [6.817, 6.023, 8.154], [4.302, 9.313, 12.401], [8.503, 9.2, 10.369], [9.614, 0.562, 13.372], [5.961, 0.76, 9.473], [9.848, 2.943, 7.952], [9.446, 10.3, 8.19], [6.891, 9.61, 12.855], [4.066, 5.213, 5.774], [2.215, 2.046, 10.952], [5.896, 3.523, 7.806], [5.955, 1.586, 5.881], [10.474, 4.151, 5.663], [6.244, 3.152, 6.26], [1.408, 8.662, 8.013], [2.59, 8.597, 5.773], [10.284, 9.016, 6.051], [8.441, 7.936, 7.55], [4.854, 1.292, 14.117], [9.938, 0.768, 10.649], [6.064, 0.06, 6.494], [7.864, 3.404, 6.074], [1.165, 8.214, 6.48], [2.559, 4.74, 5.326], [1.379, 4.453, 7.829], [7.561, 1.028, 9.44], [6.015, 7.586, 11.35], [1.242, 4.994, 6.278], [0.971, 6.608, 6.309], [2.41, 6.521, 9.235], [10.125, 1.424, 12.121], [8.86, 0.109, 9.653], [5.718, 10.023, 10.443], [7.058, 4.272, 10.06], [9.262, 3.897, 6.738], [3.867, 6.323, 8.567], [2.768, 8.713, 10.355], [5.434, 0.229, 7.994], [4.122, 8.143, 6.179], [7.194, 6.227, 13.827], [6.134, 4.733, 8.867], [9.126, 5.378, 7.38], [7.634, 10.082, 6.337], [3.843, 5.244, 7.373], [0.129, 2.212, 16.6], [5.093, 7.482, 20.323], [5.091, 10.205, 20.129], [7.956, 10.387, 14.296], [8.592, 7.481, 20.321], [6.844, 4.995, 22.084], [-0.106, 7.223, 16.606], [1.538, 0.359, 16.175], [8.595, 10.205, 20.13], [-0.158, 2.555, 22.134], [8.592, 3.702, 21.711], [6.703, 2.232, 16.736], [5.266, 9.922, 18.094], [3.341, 4.996, 22.084], [8.59, 2.231, 20.321], [5.282, 4.522, 14.482], [3.341, 7.804, 22.136], [6.842, 2.554, 22.139], [8.525, -0.309, 17.87], [0.414, 8.671, 15.097], [6.754, 3.706, 15.369], [8.594, 8.952, 21.713], [-0.157, 7.804, 22.136], [-0.157, 10.246, 22.086], [3.056, 8.05, 14.797], [3.272, 6.944, 16.605], [8.524, 1.101, 16.286], [5.087, 5.805, 16.133], [5.25, 0.738, 16.66], [6.746, 6.192, 18.427], [5.489, 4.037, 12.406], [-0.159, 4.996, 22.084], [1.593, 3.702, 21.711], [8.579, 5.074, 18.047], [3.28, 0.43, 18.302], [6.987, 3.68, 18.106], [6.842, 10.244, 22.086], [1.954, 8.212, 17.41], [1.858, 2.716, 17.295], [8.594, 4.955, 20.127], [3.584, 6.051, 18.382], [1.593, 10.204, 20.129], [5.093, 4.956, 20.128], [5.093, 2.231, 20.324], [7.008, 8.892, 18.101], [5.093, 3.702, 21.711], [6.842, 6.367, 20.61], [4.643, 3.086, 17.322], [8.556, 6.395, 16.524], [0.785, 3.231, 14.883], [1.593, 2.23, 20.321], [6.904, 0.929, 18.499], [3.342, 2.555, 22.137], [3.342, 1.115, 20.612], [3.359, 1.697, 16.555], [6.843, 7.803, 22.138], [1.591, 4.955, 20.128], [1.593, 8.951, 21.712], [-0.168, 0.92, 18.368], [4.705, 8.367, 16.991], [-0.159, 6.366, 20.61], [5.093, 8.952, 21.713], [-0.159, 1.116, 20.611], [1.592, 7.482, 20.32], [3.342, 10.246, 22.087], [-0.266, 6.242, 18.438], [9.514, 3.627, 17.145], [1.37, 9.959, 18.063], [3.151, 5.031, 14.277], [6.841, 1.116, 20.612], [3.342, 6.367, 20.61], [5.21, 4.817, 18.091], [7.973, 9.023, 15.674], [1.968, 9.464, 14.588], [6.673, 5.678, 11.532], [1.308, 4.902, 14.376], [0.798, 4.754, 12.523], [10.07, 8.929, 17.754], [3.601, 0.406, 14.683], [1.449, 5.987, 16.052], [6.719, 7.456, 16.487], [4.332, 2.715, 14.782], [6.411, 1.132, 14.585], [1.778, 9.658, 12.703]]}, "run_times": ["melt and quench of 2 cells with the learned potential PET-MAD, 64 runs (156 atoms): 2,317 to 8,830 s each on 4 vCPUs (AMD EPYC, Intel Xeon).", "r²SCAN relaxation, 128 runs (156 atoms): 82 to 700 s each on 16 vCPUs (AMD EPYC, Intel Xeon).", "HSE06 single point, 4 runs (156 atoms): 394 to 645 s each on 16 vCPUs (AMD EPYC, Intel Xeon)."]}